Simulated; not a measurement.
{"formula": "BaZn2(PO4)2", "space_group": "P2_1/c", "property": "Bader charges", "method": {"name": "r²SCAN, with Bader's analysis of the density", "program": "our DFT code", "known_error": "In our tests on over 100 crystals, our DFT code's and VASP's mean charges of an element differed by 0.01 e in the median, and by about 0.3 e at most, in perchlorates, where our DFT code's match a calculation with all the electrons."}, "notes": ["A Bader charge is not an oxidation state: in a salt it's usually smaller, and in an alloy it also counts how the atoms share the space.", "Our own script averages the atoms' charges, and gives any maximum of the density on a bond between two like atoms of a non-metal or metalloid to those atoms.", "The remaining notes are on the crystal's structure and ground state.", "The gap in r²SCAN is typically 20 to 30% too narrow, by our tests."], "values": {"mean_charges_e": {"Ba": 1.72, "Zn": 1.4, "P": 3.88, "O": -1.53}, "mean_basin_volumes_Å3": {"Ba": 25.5, "Zn": 10.9, "P": 2.8, "O": 16.9}}, "structure": {"cell": {"a": 8.594, "b": 9.773, "c": 9.141, "beta": 91.41}, "sites": [["Ba", "4e", 0.2466, 0.0843, 0.1041], ["Zn", "4e", 0.085, 0.6814, 0.0586], ["Zn", "4e", 0.4271, 0.0745, 0.7102], ["P", "4e", 0.0578, 0.0888, 0.742], ["P", "4e", 0.4528, 0.7029, 0.0734], ["O", "4e", 0.0058, 0.0513, 0.3076], ["O", "4e", 0.045, 0.6328, 0.6294], ["O", "4e", 0.0521, 0.1921, 0.6159], ["O", "4e", 0.226, 0.0799, 0.8042], ["O", "4e", 0.297, 0.6528, 0.0096], ["O", "4e", 0.4216, 0.1933, 0.5443], ["O", "4e", 0.4446, 0.6462, 0.6237], ["O", "4e", 0.4947, 0.1111, 0.2962]], "relaxed_in": "r²SCAN", "starting_structure": "a measured one from the Crystallography Open Database"}, "ground_state": {"method": "r²SCAN", "program": "our DFT code", "energy_above_hull_meV_per_atom": 0, "magnetic_order": "none"}, "notes_on_the_results": {"notes": ["The basins leave out 2% of the cell, where the density is under 0.001 electrons per bohr³."]}, "run_times": {"this_property": ["Our DFT code, r²SCAN single point with Bader charges (52 atoms, 54 k-points): 42 s on 16 vCPUs (AMD EPYC)."]}}